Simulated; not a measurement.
{"formula": "MgTiRhGa", "space_group": "F-43m", "property": "dielectric response", "method": {"name": "r²SCAN perturbation theory, at 0 K", "program": "dft"}, "notes": ["In our tests on crystals that have gaps under 1.5 eV and no Pb or Bi, the electronic permittivity was up to 40% off.", "The indices and the reflectance, at normal incidence, hold well below the gap and above the vibrations, and the polarisability is by Clausius and Mossotti's relation.", "The listed frequencies are harmonic, at Γ and transverse, with each degenerate set given once. Stability away from Γ wasn't calculated.", "The static permittivity is for a cell that keeps its shape, so it leaves out any part from a piezoelectric strain.", "The remaining notes are on the crystal's structure and ground state.", "In an intermetallic compound, boride, carbide or silicide of a transition metal, the gap in r²SCAN can be too wide as well as too narrow."], "caution": "Some of these results are doubtful; see the notes after them.", "structure": {"cell": {"a": 6.202}, "sites": [["Mg", "4a", 0, 0, 0], ["Ti", "4c", 0.25, 0.25, 0.25], ["Rh", "4b", 0.5, 0.5, 0.5], ["Ga", "4d", 0.75, 0.75, 0.75]], "relaxed_in": "r²SCAN", "starting_structure": "a calculated one from the Open Quantum Materials Database"}, "values": {"static_permittivity": 38.1, "electronic_permittivity": 21.5, "ionic_permittivity": 16.5, "refractive_index": 4.64, "principal_refractive_indices": [4.642, 4.642, 4.642], "birefringence": 0.0, "reflectance_below_the_gap": 0.417, "electronic_polarisability_Å3_per_formula_unit": 12.4, "static_permittivity_tensor": [[38.1, 0, 0], [0, 38.1, 0], [0, 0, 38.1]], "electronic_permittivity_tensor": [[21.5, 0, 0], [0, 21.5, 0], [0, 0, 21.5]], "born_charges_e": [{"site": "Mg", "mean": 2.21}, {"site": "Ti", "mean": 2.21}, {"site": "Rh", "mean": -5.7}, {"site": "Ga", "mean": 1.28}], "infrared_active_frequencies_cm-1": [167, 209, 341], "permittivity_that_each_adds": [12.6, 3.86, 0.1], "other_optical_frequencies_cm-1": [], "highest_polar_longitudinal_frequency_cm-1": 342}, "ground_state": {"method": "r²SCAN", "program": "dft", "energy_above_hull_meV_per_atom": 65, "magnetic_order": "none"}, "notes_on_the_results": {"notes": ["The k-mesh may be coarse for the vibrations. It wasn't refined further, since a small error in their forces would change the static permittivity by under 4%.", "The least direct gap is only 1.47 eV in r²SCAN, whose gaps are usually too narrow, so the electronic permittivity and the figures that grow with it may be too large. In our tests r²SCAN's ε∞ was 7% above measurement in GaAs, but 29% in Cu₂O, whose band edge has d states.", "Of the 16.5 that the ions add to the mean permittivity, 12.6 comes from the vibration at 167 cm⁻¹ (kinetic energy 51% Rh and 40% Ga) and 3.86 from that at 209 cm⁻¹ (54% Ti, 27% Ga and 13% Mg). The polar vibrations' mean frequency, weighted by what each adds and taken over inverse squares, is 175 cm⁻¹.", "The lowest optical vibration's kinetic energy is 51% Rh and 40% Ga, and the highest one's 69% Mg and 26% Ti."], "on_the_method": {"known_error": "In our tests against measurements, in r²SCAN, electronic permittivities over 5, in transition metals' compounds, were typically 16% too high (12 crystals), and static ones from 20 to 40 were 16% off (20, mostly measured at room temperature)."}}, "run_times": {"this_property": ["r²SCAN DFPT Γ-point phonons, permittivity and Born charges with their ground state (4 atoms, 7×7×7 k-mesh, further k-points of its own for the field's response): 22 s on 4 vCPUs (Intel Xeon)."]}}